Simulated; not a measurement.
{"material": "amorphous SiO₂/largely crystalline HfO₂ with an oxide layer of 50% C and 50% Y", "family": "dipole layers between amorphous silica and largely crystalline hafnia", "design": {"dopant": "Y", "codopant": "C", "share": 50}, "added_cations_1e14_per_cm2": {"C": 3.63, "Y": 3.63}, "method": "Learned potentials made this structure. NEP89 quenched the two films, and PET-MAD relaxed them, and then, with every mass set to 25 u, melted the middle of the stack at 5000 K, held it at 3200 K for 4.5 ps, cooled it to 1400 K in 9 ps and then to 100 K, and relaxed it. r²SCAN at 500 eV (PAW, Γ point, dipole correction) then relaxed it for up to 12 steps, towards 0.12 eV/Å. Atoms tagged 0 stayed where the potentials put them, and those tagged 2 moved as one body. The undoped stacks' and crystalline oxides' values were calculated beforehand in the DFT code, with the same PAW files. A threshold shift is the vacuum step of a blank, which is the same stack with a layer of HfO₂, less this stack's. In trials with C alone, no chain of bonds joined the silica to the hafnia in 12 of 16 cells. The shift of such a cell is that of two separate faces with the oxide between them, and not of a bonded gate stack. About half of the carbon was free CO₂.", "check_against_measurements": "This method missed its check: for six elements, differences between mean shifts were 0.32 V off, where 0.25 was allowed and predicting no change gives 0.44. That supports a large change's direction, and not its size. The other quantities are unchecked. No measured shift was compared for C. Measured with Y alone, in other stacks: −0.14 V for 0.1 nm of its oxide, and −0.22 V for 0.7 nm (Zheng et al., IEEE Transactions on Electron Devices, 2022).", "limits": "There is no silicon channel, gate metal or fixed charge, and the layer was put at the interface by hand. The potentials have no explicit long-range electrostatics. PET-MAD's energies favour large dipoles more than r²SCAN's do, so it probably exaggerates differences between layers. The slab's free faces can set its gap. The melt's height is fixed by an assumed volume for each oxide, which the added thickness mostly repeats.", "note": "This is one small glass. Its step scatters from glass to glass by 0.6 to 1.2 V, depending on the layer, so only the mean of many is a prediction. A state's shares are as the DFT code divides it among the atoms, and another division would give other shares.", "zero_of_the_shifts": "The blank only adds HfO₂ to HfO₂, which should shift nothing, yet its vacuum step lies 0.26 ± 0.05 V from that of the stack with no layer, for an unknown cause. So the zero of these shifts is unsure by about that much, and those from the blank were mostly more negative than the measured ones.", "threshold_shift_of_all_cells_V": {"mean": -0.481, "standard_error": 0.088, "cells": 124, "mean_from_the_stack_with_no_layer": -0.215}, "r2SCAN": {"vacuum_step_hafnia_less_silica_eV": -0.368, "slab_gap_eV": 4.51, "highest_filled_state_shares": {"Si": 0.0, "O": 0.96, "Hf": 0.04, "C": 0.0, "Y": 0.0}, "lowest_empty_state_shares": {"Si": 0.06, "O": 0.49, "Hf": 0.14, "C": 0.02, "Y": 0.3}, "threshold_shift_V": -1.159, "largest_force_left_eV_per_angstrom": 0.829, "dopants": {"C": {"effective_coordination_number": 2.23, "oxygen_bond_angstrom": 1.194, "share_of_its_oxygens_on_Si": 0.0, "share_of_its_oxygens_on_Hf": 0.33}, "Y": {"effective_coordination_number": 5.21, "oxygen_bond_angstrom": 2.234, "share_of_its_oxygens_on_Si": 0.11, "share_of_its_oxygens_on_Hf": 0.83}}, "Si_O_Si_bridges": 47, "oxygens_on_one_Si": 2, "O_O_bonds": 0}, "structure_from_the_learned_potentials": {"cell_angstrom": [10.5, 10.5, 30.0], "elements": "Si O O O O O O O O O Si O Si O O Si Si Si O O O O Si O O O O O Si O O Si O O O Si Si O O O O O O O O Si O Si O O Si Si Si O Si Si Si Si O O Si O O Si O O O Si O O Si O O O Hf Hf Hf O O Hf Hf O O O O Hf O O O Hf O O Hf O O O Hf O O Hf Hf Hf O Hf O O O O Hf O Hf O O O Hf Hf O O O O Hf O Hf O Hf O O O O Hf O O O O O O O Hf O O O O Hf Hf O O O C Y O O O Y C Y O O O C O O O Y O O C", "tags": "1011111110001011000010010010010011111100010010001011111110001100110001112112111111112222111212121212212112212222211121222121221212221121112112221111111111111111111111", "positions_angstrom": [[6.831, 4.421, 11.908], [1.604, 3.578, 8.725], [8.914, 1.738, 9.652], [10.396, 3.495, 10.81], [7.623, 5.713, 12.465], [8.327, 9.778, 10.012], [7.695, 8.353, 12.249], [6.028, 4.733, 10.482], [5.857, 9.168, 10.478], [5.848, 6.997, 9.088], [1.526, 3.075, 7.192], [8.261, 9.441, 5.461], [9.219, 2.427, 11.07], [1.726, 1.472, 7.127], [9.922, 6.836, 12.162], [0.63, 7.808, 11.779], [8.939, 3.014, 6.107], [4.393, 4.19, 7.134], [9.164, 0.213, 7.584], [5.529, 4.785, 6.076], [4.229, 0.722, 10.821], [5.599, 0.946, 6.29], [9.341, 0.075, 5.967], [0.311, 9.277, 12.441], [7.541, 5.536, 7.645], [2.897, 3.779, 6.529], [4.01, 2.295, 12.991], [0.413, 10.182, 5.705], [8.28, 0.438, 8.905], [2.02, 7.2, 12.377], [4.138, 5.215, 8.367], [7.196, 8.347, 6.093], [1.738, 5.222, 10.752], [8.698, 7.256, 14.442], [0.939, 0.101, 10.222], [0.623, 0.25, 11.823], [1.593, 9.261, 9.545], [5.799, 4.086, 13.109], [1.435, 9.415, 7.945], [3.192, 10.084, 6.056], [8.231, 4.339, 5.404], [9.87, 1.272, 12.063], [5.116, 2.912, 7.83], [6.744, 0.899, 8.619], [8.062, 7.254, 9.994], [7.1, 5.345, 6.086], [7.702, 2.66, 7.131], [7.386, 6.855, 8.589], [3.119, 9.03, 10.064], [7.171, 6.848, 5.406], [1.408, 3.722, 10.302], [4.989, 5.756, 9.686], [3.227, 1.584, 11.789], [7.907, 3.195, 11.671], [4.499, 9.887, 9.912], [8.472, 7.029, 12.873], [7.401, 8.636, 10.686], [1.708, 10.411, 6.688], [7.702, 8.119, 7.623], [9.097, 1.572, 5.315], [4.26, 3.791, 13.607], [3.29, 4.902, 12.88], [4.488, 10.1, 8.286], [6.295, 1.896, 7.428], [0.764, 8.01, 10.162], [2.028, 0.721, 12.482], [5.653, 8.899, 6.111], [4.717, 10.113, 6.676], [10.487, 3.394, 6.618], [2.506, 2.72, 10.907], [2.795, 5.918, 11.747], [4.037, 6.376, 10.819], [4.744, 5.97, 24.684], [5.322, 7.265, 14.775], [5.047, 5.952, 18.942], [6.182, 9.474, 23.158], [10.385, 2.523, 19.393], [1.206, 5.942, 21.01], [7.737, 3.158, 16.316], [7.888, 0.702, 20.524], [2.664, 7.749, 20.621], [4.436, 1.032, 16.437], [8.981, 2.49, 20.799], [1.173, 2.519, 20.987], [2.302, 5.972, 24.633], [0.932, 2.473, 23.152], [9.994, 9.472, 24.684], [5.068, 0.723, 22.866], [3.743, 5.948, 20.533], [5.275, 9.464, 19.328], [3.811, 9.513, 20.881], [10.316, 7.723, 22.87], [7.728, 7.657, 20.548], [5.069, 7.721, 22.871], [9.005, 6.06, 20.667], [10.318, 4.223, 22.868], [10.494, 9.473, 19.194], [2.302, 2.473, 24.626], [6.387, 7.683, 19.043], [8.848, 4.221, 24.261], [6.185, 2.472, 23.163], [7.754, 4.267, 20.512], [9.994, 5.972, 24.684], [10.492, 5.948, 19.325], [1.198, 9.474, 20.939], [5.068, 4.221, 22.87], [2.344, 0.72, 22.671], [9.262, 4.217, 18.967], [0.933, 5.973, 23.158], [2.302, 9.476, 24.631], [3.596, 4.22, 24.258], [7.553, 2.475, 24.64], [7.596, 4.218, 22.677], [3.882, 7.968, 18.951], [2.626, 4.174, 20.501], [2.258, 0.639, 17.281], [7.596, 0.728, 22.677], [6.478, 9.432, 21.028], [7.595, 7.722, 22.676], [4.743, 9.471, 24.682], [3.596, 0.72, 24.256], [1.589, 2.364, 16.85], [6.182, 5.971, 23.16], [6.511, 2.512, 20.967], [3.597, 7.721, 24.26], [7.552, 9.476, 24.631], [9.342, 0.764, 18.97], [2.346, 4.224, 22.672], [8.958, 9.329, 20.545], [8.847, 7.722, 24.26], [9.996, 2.471, 24.681], [10.316, 0.722, 22.866], [1.071, 6.31, 16.638], [6.482, 5.964, 21.044], [4.743, 2.47, 24.685], [3.753, 0.509, 18.805], [3.712, 2.42, 20.737], [2.658, 0.701, 20.621], [7.553, 5.973, 24.633], [1.282, 0.78, 19.087], [1.324, 7.652, 19.113], [2.345, 7.722, 22.676], [0.933, 9.472, 23.156], [8.848, 0.722, 24.261], [9.075, 9.897, 15.479], [7.474, 0.356, 14.104], [3.807, 4.07, 18.742], [8.267, 10.372, 14.779], [2.613, 4.363, 16.8], [5.45, 9.586, 17.036], [9.143, 4.989, 16.152], [6.514, 0.608, 19.082], [9.798, 7.518, 16.241], [6.016, 6.839, 15.594], [5.256, 2.443, 19.128], [3.927, 3.889, 15.16], [6.728, 6.417, 16.413], [4.021, 6.097, 17.218], [8.421, 4.083, 16.242], [1.248, 4.278, 18.979], [3.39, 9.641, 16.159], [9.4, 7.637, 18.453], [2.623, 7.748, 17.184], [0.902, 9.492, 17.207], [6.427, 4.399, 18.963], [4.532, 10.271, 16.514]]}, "structure_after_r2SCAN": {"cell_angstrom": [10.5, 10.5, 30.0], "elements": "Si O O O O O O O O O Si O Si O O Si Si Si O O O O Si O O O O O Si O O Si O O O Si Si O O O O O O O O Si O Si O O Si Si Si O Si Si Si Si O O Si O O Si O O O Si O O Si O O O Hf Hf Hf O O Hf Hf O O O O Hf O O O Hf O O Hf O O O Hf O O Hf Hf Hf O Hf O O O O Hf O Hf O O O Hf Hf O O O O Hf O Hf O Hf O O O O Hf O O O O O O O Hf O O O O Hf Hf O O O C Y O O O Y C Y O O O C O O O Y O O C", "tags": "1011111110001011000010010010010011111100010010001011111110001100110001112112111111112222111212121212212112212222211121222121221212221121112112221111111111111111111111", "positions_angstrom": [[6.883, 4.366, 11.774], [1.604, 3.578, 8.725], [8.972, 1.72, 9.617], [10.442, 3.446, 10.836], [7.658, 5.681, 12.259], [8.336, 9.783, 10.01], [7.736, 8.338, 12.214], [6.076, 4.658, 10.354], [5.87, 9.141, 10.466], [5.848, 6.997, 9.088], [1.526, 3.075, 7.192], [8.261, 9.441, 5.461], [9.266, 2.372, 11.05], [1.726, 1.472, 7.127], [9.964, 6.787, 12.158], [0.676, 7.745, 11.773], [8.939, 3.014, 6.107], [4.393, 4.19, 7.134], [9.164, 0.213, 7.584], [5.529, 4.785, 6.076], [4.201, 0.639, 10.799], [5.599, 0.946, 6.29], [9.341, 0.075, 5.967], [0.368, 9.212, 12.454], [7.541, 5.536, 7.645], [2.897, 3.779, 6.529], [4.088, 2.233, 12.9], [0.413, 10.182, 5.705], [8.28, 0.438, 8.905], [2.067, 7.142, 12.393], [4.138, 5.215, 8.367], [7.196, 8.347, 6.093], [1.79, 5.174, 10.773], [8.576, 7.142, 14.355], [0.986, 0.036, 10.242], [0.651, 0.193, 11.834], [1.616, 9.204, 9.533], [5.863, 4.047, 12.974], [1.435, 9.415, 7.945], [3.192, 10.084, 6.056], [8.231, 4.339, 5.404], [9.886, 1.201, 12.04], [5.116, 2.912, 7.83], [6.744, 0.899, 8.619], [8.088, 7.258, 9.971], [7.1, 5.345, 6.086], [7.702, 2.66, 7.131], [7.386, 6.855, 8.589], [3.145, 8.929, 10.019], [7.171, 6.848, 5.406], [1.438, 3.686, 10.305], [5.016, 5.725, 9.668], [3.236, 1.524, 11.762], [7.941, 3.127, 11.605], [4.504, 9.824, 9.894], [8.468, 6.967, 12.784], [7.417, 8.632, 10.667], [1.708, 10.411, 6.688], [7.702, 8.119, 7.623], [9.097, 1.572, 5.315], [4.376, 3.699, 13.535], [3.308, 4.822, 12.929], [4.488, 10.1, 8.286], [6.295, 1.896, 7.428], [0.792, 7.953, 10.158], [2.037, 0.7, 12.505], [5.653, 8.899, 6.111], [4.717, 10.113, 6.676], [10.487, 3.394, 6.618], [2.521, 2.655, 10.873], [2.85, 5.848, 11.778], [4.108, 6.288, 10.867], [4.892, 6.034, 24.037], [5.431, 7.003, 14.126], [5.107, 6.02, 18.22], [6.33, 9.537, 22.511], [10.477, 2.57, 18.787], [1.348, 5.982, 20.342], [7.322, 2.551, 16.134], [7.95, 0.793, 19.892], [2.778, 7.82, 19.984], [4.34, 0.948, 15.684], [9.104, 2.563, 20.192], [1.322, 2.561, 20.347], [2.45, 6.036, 23.986], [1.08, 2.536, 22.506], [10.142, 9.536, 24.037], [5.216, 0.787, 22.22], [3.873, 6.03, 19.852], [5.357, 9.521, 18.657], [3.935, 9.578, 20.222], [10.465, 7.786, 22.223], [7.856, 7.728, 19.868], [5.217, 7.785, 22.224], [9.126, 6.108, 20.007], [10.466, 4.287, 22.221], [10.55, 9.574, 18.728], [2.45, 2.536, 23.979], [6.432, 7.733, 18.396], [8.996, 4.284, 23.614], [6.333, 2.536, 22.516], [7.86, 4.352, 19.861], [10.142, 6.035, 24.037], [10.609, 5.983, 18.645], [1.339, 9.566, 20.356], [5.216, 4.284, 22.223], [2.492, 0.783, 22.024], [9.357, 4.256, 18.321], [1.081, 6.036, 22.511], [2.45, 9.539, 23.984], [3.744, 4.283, 23.612], [7.701, 2.538, 23.993], [7.744, 4.281, 22.03], [3.912, 8.057, 18.252], [2.763, 4.23, 19.892], [2.265, 0.634, 16.626], [7.744, 0.791, 22.03], [6.584, 9.49, 20.354], [7.743, 7.785, 22.029], [4.891, 9.535, 24.035], [3.744, 0.784, 23.609], [1.58, 2.348, 16.235], [6.33, 6.034, 22.513], [6.634, 2.565, 20.286], [3.745, 7.784, 23.613], [7.701, 9.539, 23.984], [9.408, 0.828, 18.366], [2.494, 4.287, 22.025], [9.074, 9.465, 20.071], [8.995, 7.785, 23.613], [10.144, 2.534, 24.034], [10.465, 0.785, 22.219], [0.756, 6.341, 16.437], [6.626, 6.047, 20.403], [4.891, 2.533, 24.038], [3.826, 0.58, 18.122], [3.864, 2.48, 20.076], [2.793, 0.781, 19.968], [7.701, 6.037, 23.986], [1.359, 0.805, 18.464], [1.349, 7.788, 18.555], [2.493, 7.785, 22.029], [1.081, 9.536, 22.509], [8.996, 0.785, 23.614], [8.35, 9.916, 15.453], [6.947, 0.38, 13.878], [3.899, 4.13, 18.119], [7.62, 10.386, 14.667], [2.554, 4.342, 16.352], [5.472, 9.579, 16.304], [8.869, 4.097, 15.309], [6.589, 0.647, 18.415], [9.74, 7.883, 15.942], [5.949, 6.576, 15.068], [5.38, 2.51, 18.41], [4.203, 3.731, 15.098], [6.487, 6.151, 16.011], [3.87, 6.139, 16.585], [8.089, 3.342, 15.728], [1.358, 4.284, 18.378], [3.351, 9.526, 15.533], [9.325, 7.83, 18.061], [2.523, 7.756, 16.612], [0.823, 9.518, 16.559], [6.495, 4.488, 18.338], [4.49, 10.196, 15.806]]}, "run_times": ["melt and quench of 2 cells with the learned potential PET-MAD, 64 runs (166 atoms): 2,106 to 6,745 s each on 4 vCPUs (AMD EPYC, Intel Xeon).", "r²SCAN relaxation, 125 runs (166 atoms): 161 to 999 s each on 16 vCPUs (AMD EPYC, Intel Xeon).", "HSE06 single point, 4 runs (166 atoms): 435 to 1,223 s each on 16 vCPUs (AMD EPYC, Intel Xeon)."]}